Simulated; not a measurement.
{"formula": "ZnGaSn2", "space_group": "P4/mmm", "property": "Mössbauer parameters", "of": {"nucleus": "119Sn"}, "method": {"name": "r²SCAN", "program": "dft", "known_error": "In our tests its isomer shifts missed 27 measured ones by 0.12 mm/s on average, and its splittings were typically a quarter off, and too large for tin(II)."}, "notes": ["The parameters are for atoms at rest. Velocities are for the γ ray of 23.87 keV. The splitting has the sign of eQVzz, for the excited level's tabulated quadrupole moment Q of −132 mb (Stone, IAEA, INDC(NDS)-0833, 2021).", "The isomer shift is against CaSnO₃ or SnO₂, from the density at the nucleus by a straight line that is fitted to the measured shifts of 27 sites. How well it ranks similar crystals hasn't been tested.", "Spin–orbit coupling is left out, which can move the gradients at and beside Sn. In our tests it moved some heavy elements' by next to nothing, and Bi's in Bi₂Se₃ by over half.", "The remaining notes are on the crystal's structure and ground state.", "r²SCAN puts grey tin, the reference for Sn, about 0.1 eV per atom too far below white tin, the metal (against the real difference in Mehl et al., arXiv:2010.07168). So a metal's formation energy can be about 0.1 eV too high for each Sn atom, as our fit to measured intermetallics also finds, with a wide scatter. That changes its energy above the hull only where elemental Sn is a competing phase."], "values": {"sites": {"Sn": {"isomer_shift_mm_per_s": 2.75, "quadrupole_splitting_mm_per_s": 0.25, "Vzz_1e21_V_per_m2": -2.96, "asymmetry": 0.18, "Vzz_axis": "along c"}}}, "structure": {"cell": {"a": 4.672, "c": 4.035}, "sites": [["Zn", "1a", 0, 0, 0], ["Ga", "1c", 0.5, 0.5, 0], ["Sn", "2e", 0, 0.5, 0.5]], "relaxed_in": "r²SCAN", "starting_structure": "a calculated one from the Alexandria database"}, "ground_state": {"method": "r²SCAN", "program": "dft", "energy_above_hull_meV_per_atom": 245, "magnetic_order": "none"}, "notes_on_the_results": {"notes": ["By Löwdin's projections, Sn's valence shell holds 1.62 s and 2.53 p electrons, of which the p orbital along the axis of Vzz holds 0.89 electrons, and the two across it 0.82 each on average. These counts move charge from anions to cations, so they compare only between sites with like neighbours, and to about 0.03 electron. In our tests an imbalance of under 0.2 electron followed the gradient poorly. In a few test crystals an s electron was worth about +3.6 mm/s of shift, and a p electron −0.4."]}, "run_times": {"this_property": ["r²SCAN single point with electric field gradients (4 atoms, 10,982 k-points): 27 s on 16 vCPUs (Intel Xeon).", "r²SCAN single point with electric field gradients (4 atoms, 4,394 k-points): 17 s on 4 vCPUs (AMD EPYC).", "r²SCAN single point (4 atoms, 2,420 k-points): 31 s on 4 vCPUs (Intel Xeon).", "Together these used 10 vCPU-minutes."]}}